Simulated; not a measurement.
{"formula": "SrMnRhGe2", "space_group": "I-4m2", "property": "altermagnetism and spin splitting", "method": {"name": "r²SCAN", "program": "dft", "known_error": "Its classing of a given order agreed with a second analysis for all 137 antiferromagnets in our tests, so it is as sure as the calculated order and structure."}, "notes": ["The remaining notes are on the crystal's structure and ground state.", "r²SCAN can give a metal moments that are too large, or that the real one lacks, and can choose the wrong order."], "caution": "The crystal's structure or ground state is in some doubt; see the notes after the results.", "structure": {"cell": {"a": 4.173, "c": 11.057}, "sites": [["Sr", "2a", 0, 0, 0], ["Mn", "2c", 0, 0.5, 0.25], ["Rh", "2d", 0, 0.5, 0.75], ["Ge", "4e", 0, 0, 0.374]], "relaxed_in": "r²SCAN", "starting_structure": "a calculated one from the Alexandria database"}, "values": {"is_altermagnet": false, "largest_spin_moment_within_a_sphere_μB": 3.5}, "ground_state": {"method": "r²SCAN", "program": "dft", "energy_above_hull_meV_per_atom": 53, "magnetic_order": "antiferromagnetic"}, "notes_on_the_results": {"notes": ["In the calculated order, spins are opposed in 1/4 of the Mn–Mn pairs at 4.17 Å and in half at 5.90 Å. The real crystal's pattern can be another.", "It isn't an altermagnet, since a translation takes one spin's atoms to the other's, which makes the two spins' bands the same at every k-point. None of the orders that were searched is one.", "The remaining notes are on the crystal's structure and ground state.", "In its magnetic order, a distortion shifts atoms by up to 0.03 Å, which is averaged out in the structure that is given."]}}